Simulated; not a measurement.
{"formula": "Ba2PbCeO6", "space_group": "P2_1/c", "property": "electric field gradients and quadrupole couplings", "method": {"name": "r²SCAN", "program": "dft", "known_error": "In our tests on 74 crystals, 83 quadrupole couplings of various elements lay typically 10% from the measured ones, and within 25% four times in five, though small ones can be far off."}, "notes": ["The gradients are for atoms at rest. Vzz is the tensor's principal value of largest size. A coupling is the size of eQVzz/h, for the isotope's tabulated quadrupole moment Q (Stone, IAEA, INDC(NDS)-0833, 2021). A site's number counts its element's sites in the structure's order.", "Spin–orbit coupling is left out, which can move the gradients at and beside Pb and Ce. In our tests it moved some heavy elements' by next to nothing, and Bi's in Bi₂Se₃ by over half.", "We haven't compared a gradient at Pb with measurement, so the known error doesn't cover it.", "The remaining notes are on the crystal's structure and ground state.", "The gap in r²SCAN is typically 20 to 30% too narrow, by our tests.", "With spin–orbit coupling a gap in r²SCAN is usually too narrow, so it needn't be nearer the real one than the gap without."], "caution": "Some of these results are doubtful; see the notes after them.", "values": {"sites": {"Ba": {"Vzz_1e21_V_per_m2": -6.0, "asymmetry": 0.18, "isotope": "137Ba", "quadrupole_coupling_size_MHz": 34.2, "highest_NQR_line_MHz": 17.2}, "Pb": {"Vzz_1e21_V_per_m2": -1.37, "asymmetry": 0.89}, "Ce": {"Vzz_1e21_V_per_m2": -2.4, "asymmetry": 0.91}, "O1": {"Vzz_1e21_V_per_m2": 6.1, "asymmetry": 0.1, "Vzz_axis": "towards a neighbouring Pb", "isotope": "17O", "quadrupole_coupling_size_MHz": 3.77, "highest_NQR_line_MHz": 1.13}, "O2": {"Vzz_1e21_V_per_m2": 6.12, "asymmetry": 0.1, "Vzz_axis": "towards a neighbouring Pb", "isotope": "17O", "quadrupole_coupling_size_MHz": 3.79, "highest_NQR_line_MHz": 1.13}, "O3": {"Vzz_1e21_V_per_m2": 6.25, "asymmetry": 0.19, "Vzz_axis": "towards a neighbouring Pb", "isotope": "17O", "quadrupole_coupling_size_MHz": 3.87, "highest_NQR_line_MHz": 1.15}}}, "structure": {"cell": {"a": 6.179, "b": 6.14, "c": 10.634, "beta": 125.38}, "sites": [["Ba", "4e", 0.2441, 0.0107, 0.7491], ["Pb", "2a", 0, 0, 0], ["Ce", "2d", 0.5, 0, 0.5], ["O", "4e", 0.1975, 0.2371, 0.4655], ["O", "4e", 0.2264, 0.7332, 0.4651], ["O", "4e", 0.3118, 0.0064, 0.2471]], "relaxed_in": "r²SCAN", "starting_structure": "a calculated one from the Alexandria database"}, "ground_state": {"method": "r²SCAN", "program": "dft", "energy_above_hull_meV_per_atom": 0, "magnetic_order": "none"}, "notes_on_the_results": {"notes": ["By Löwdin's projections, O1's p orbital along the axis of Vzz holds 1.51 electrons, and the two across it 1.71 each on average; O2's p orbital along the axis of Vzz holds 1.51 electrons, and the two across it 1.71 each on average; O3's p orbital along the axis of Vzz holds 1.51 electrons, and the two across it 1.71 each on average. These counts move charge from anions to cations, so they compare only between sites with like neighbours, and to about 0.03 electron. In our tests an imbalance of under 0.2 electron followed the gradient poorly.", "Where the asymmetry is near 1, Vzz's sign and axis say little."]}, "run_times": {"this_property": ["r²SCAN single point with electric field gradients (20 atoms, 108 k-points): 27 s on 16 vCPUs (Intel Xeon).", "r²SCAN single point (20 atoms, 108 k-points): 32 s on 16 vCPUs (Intel Xeon).", "Together these used 16 vCPU-minutes."]}}